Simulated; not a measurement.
{"formula": "Na4SrSi3O9", "space_group": "R32", "property": "piezoelectric response", "method": {"name": "r²SCAN, from the Berry phases and stresses of strained cells, the Born charges and the vibrations at Γ, at 0 K", "program": "dft", "known_error": "In our tests of r²SCAN on three crystals like wurtzite, d₃₃ was 2 to 20% from the measured one, and a soft crystal's coefficients, or those whose electrons' and atoms' parts largely cancel, can be much further off."}, "notes": ["The remaining notes are on the crystal's structure and ground state.", "The gap in r²SCAN is typically 20 to 30% too narrow, by our tests."], "structure": {"cell": {"a": 10.779, "c": 6.557}, "sites": [["Na", "3a", 0, 0, 0], ["Na", "9e", 0.4802, 0, 0.5], ["Sr", "3b", 0, 0, 0.5], ["Si", "9d", 0.5339, 0, 0], ["O", "9e", 0.7404, 0, 0.5], ["O", "18f", 0.0634, 0.2022, 0.2309]], "relaxed_in": "r²SCAN", "starting_structure": "a calculated one from the Materials Project"}, "values": {"largest_longitudinal_e_C_per_m2": null, "largest_longitudinal_d_pC_per_N": null, "largest_shear_d_pC_per_N": null, "size_of_hydrostatic_d_pC_per_N": null, "largest_longitudinal_g_mV_m_per_N": null, "largest_thickness_coupling_k2_percent": null, "largest_shear_thickness_coupling_k2_percent": null, "largest_clamped_film_e31f_C_per_m2": null, "largest_harvesting_figure_GPa": null, "e_C_per_m2": null, "d_pC_per_N": null}, "ground_state": {"method": "r²SCAN", "program": "dft", "energy_above_hull_meV_per_atom": 36, "magnetic_order": "none"}, "notes_on_the_results": {"notes": ["No reliable coefficients were found. A vibration at Γ is imaginary, at 75i cm⁻¹, so in r²SCAN the crystal would distort, unless zero-point motion or heat holds it. The response to a strain is given only at a minimum. That vibration's kinetic energy is 60% O and 36% Na. Moving the atoms along the vibration at 75i cm⁻¹ would lower the space group to R3."]}, "run_times": {"this_property": ["r²SCAN DFPT Γ-point phonons, permittivity and Born charges with their ground state (17 atoms, 54 k-points, further k-points of its own for the field's response): 30 s on 16 vCPUs (AMD EPYC)."]}}